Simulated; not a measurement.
{"formula": "LaScO3", "space_group": "Pnma", "property": "the gap in a hybrid made for molecules, with unscreened exchange at long range", "method": {"name": "a long-range corrected hybrid, starting from the crystal as relaxed in r²SCAN", "program": "dft", "settings": {"hybrid": "LC-wPBE"}, "run_in": "LC-ωPBE", "as_run": ["The DFT code calculated the crystal as relaxed in r²SCAN, with no atom moved, in LC-ωPBE, which has no exact exchange at short range and 100% at long range, on PBE."], "in_general": "CAM-B3LYP (Yanai et al., 2004) and LC-ωPBE (Vydrov and Scuseria, 2006) lack a crystal's screening. Spin–orbit coupling and zero-point motion are left out. Allowing for those, in our tests CAM-B3LYP's gaps were 1 to 3 eV too wide in semiconductors and main-group oxides, and LC-ωPBE's 4 to 5, reaching 5 and 7 with partly filled d shells. CAM-B3LYP was within about 1 eV in alkali halides and alkaline-earth fluorides. The DFT code gives the levels and the moments. Our own scripts find the band edges, taking levels between the k-mesh's points from a like hybrid of shorter range."}, "notes": ["The DFT code calculated the crystal as relaxed in r²SCAN, with no atom moved, in LC-ωPBE, which has no exact exchange at short range and 100% at long range, on PBE."], "values": {"band_gap_by_LC-ωPBE_in_eV": 11.38}, "structure": {"cell": {"a": 5.796, "b": 8.097, "c": 5.678}, "sites": [["La", "4c", 0.0438, 0.25, 0.4891], ["Sc", "4a", 0, 0, 0], ["O", "4c", 0.4679, 0.25, 0.598], ["O", "8d", 0.2042, 0.5522, 0.7043]], "relaxed_in": "r²SCAN", "starting_structure": "a measured one from the Crystallography Open Database"}, "notes_on_the_results": {"notes": ["Band gap (LC-ωPBE): 11.38 eV, direct, at Γ. r²SCAN's own gap is 4.50 eV, and direct."]}, "run_times": {"this_calculation": ["LC-ωPBE single point (20 atoms, 24 k-points): 2.4 min on 16 vCPUs (Intel Xeon).", "The DFT code, double-range-separated hybrid single point with band energies (20 atoms, 24 k-points, bands at 6 k-points): 1.8 min on 16 vCPUs (AMD EPYC).", "Together these used 66 vCPU-minutes."]}}